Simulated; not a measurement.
{"formula": "Mg3Ir3Ga2B", "space_group": "P-62m", "property": "Bader charges", "method": {"name": "r²SCAN, with Bader's analysis of the density", "program": "our DFT code", "known_error": "In our tests on over 100 crystals, our DFT code's and VASP's mean charges of an element differed by 0.01 e in the median, and by about 0.3 e at most, in perchlorates, where our DFT code's match a calculation with all the electrons."}, "notes": ["A Bader charge is not an oxidation state: in a salt it's usually smaller, and in an alloy it also counts how the atoms share the space.", "Our own script averages the atoms' charges, and gives any maximum of the density on a bond between two like atoms of a non-metal or metalloid to those atoms.", "Electrons between the atoms, as in an electride, count as an atom's unless the density has a maximum there.", "The values leave out spin–orbit coupling."], "structure": {"cell": {"a": 6.824, "c": 3.12}, "sites": [["Mg", "3f", 0.3767, 0, 0], ["Ir", "3g", 0.7578, 0, 0.5], ["Ga", "2d", "1/3", "2/3", 0.5], ["B", "1a", 0, 0, 0]], "relaxed_in": "r²SCAN", "starting_structure": "a calculated one from the Alexandria database"}, "values": {"mean_charges_e": {"Mg": 1.63, "Ir": -1.31, "Ga": -0.49, "B": 0.01}, "mean_basin_volumes_Å3": {"Mg": 5.0, "Ir": 22.4, "Ga": 18.1, "B": 7.3}}, "ground_state": {"method": "r²SCAN", "program": "our DFT code", "energy_above_hull_meV_per_atom": 97, "magnetic_order": "none"}, "run_times": {"this_property": ["Our DFT code, r²SCAN single point with Bader charges (9 atoms, 1,024 k-points): 51 s on 4 vCPUs (Intel Xeon)."]}}